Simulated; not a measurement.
{"formula": "La6PtCl11", "space_group": "C2/m", "property": "electric field gradients and quadrupole couplings", "method": {"name": "r²SCAN+rVV10", "program": "dft", "known_error": "In our tests on 74 crystals, none a known magnet or with a U, 83 quadrupole couplings lay typically 10% from the measured ones, but small ones can be far off, and in four salts with nearly degenerate d orbitals Fe's Mössbauer splittings were mostly 1.6 to 3 times too large."}, "notes": ["The gradients are for atoms at rest. Vzz is the tensor's principal value of largest size. A coupling is the size of eQVzz/h, for the isotope's tabulated quadrupole moment Q (Stone, IAEA, INDC(NDS)-0833, 2021). A site's number counts its element's sites in the structure's order.", "Spin–orbit coupling is left out, which can move the gradients at and beside Pt. In our tests it moved some heavy elements' by next to nothing, and Bi's in Bi₂Se₃ by over half.", "The gradients are those of the magnetic state, whose order, uneven filling of the orbitals or slight distortion can give a site a gradient or an asymmetry that the structure's symmetry forbids. Where it makes a site's atoms differ, the largest is given. An NQR line leaves out the hyperfine field of that order, which would split it.", "The remaining notes are on the crystal's structure and ground state.", "r²SCAN+rVV10 can choose the wrong magnetic order, or give one to a crystal that really has none."], "caution": "Some of these results are doubtful; see the notes after them.", "structure": {"cell": {"a": 10.416, "b": 12.867, "c": 7.495, "beta": 94.17}, "sites": [["La", "4i", 0.2034, 0, 0.2462], ["La", "8j", 0.1354, 0.1556, 0.7706], ["Pt", "2a", 0, 0, 0], ["Cl", "2c", 0, 0, 0.5], ["Cl", "4i", 0.3103, 0, 0.6353], ["Cl", "8j", 0.126, 0.2181, 0.3633], ["Cl", "8j", 0.1509, 0.3558, 0.9478]], "relaxed_in": "r²SCAN+rVV10", "starting_structure": "a guess, made by putting other elements into another crystal's structure, and relaxing or resizing it with learned potentials"}, "values": {"sites": {"La1": {"Vzz_1e21_V_per_m2": 5.25, "asymmetry": 0.96, "isotope": "139La", "quadrupole_coupling_size_MHz": 26.1, "highest_NQR_line_MHz": 5.05}, "La2": {"Vzz_1e21_V_per_m2": -5.21, "asymmetry": 0.72, "isotope": "139La", "quadrupole_coupling_size_MHz": 26.0, "highest_NQR_line_MHz": 5.26}, "Pt": {"Vzz_1e21_V_per_m2": null}, "Cl1": {"Vzz_1e21_V_per_m2": 1.97, "asymmetry": 0.32, "Vzz_axis": "at 59° to its shortest bond (to La)", "isotope": "35Cl", "quadrupole_coupling_size_MHz": 3.89, "highest_NQR_line_MHz": 1.98}, "Cl2": {"Vzz_1e21_V_per_m2": -2.07, "asymmetry": 0.5, "Vzz_axis": "at 74° to its shortest bond (to La)", "isotope": "35Cl", "quadrupole_coupling_size_MHz": 4.09, "highest_NQR_line_MHz": 2.13}, "Cl3": {"Vzz_1e21_V_per_m2": 1.23, "asymmetry": 0.62, "Vzz_axis": "at 27° to its shortest bond (to La)", "isotope": "35Cl", "quadrupole_coupling_size_MHz": 2.43, "highest_NQR_line_MHz": 1.29}, "Cl4": {"Vzz_1e21_V_per_m2": -3.44, "asymmetry": 0.45, "Vzz_axis": "at 64° to its shortest bond (to La)", "isotope": "35Cl", "quadrupole_coupling_size_MHz": 6.79, "highest_NQR_line_MHz": 3.51}}}, "ground_state": {"method": "r²SCAN+rVV10", "program": "dft", "energy_above_hull_meV_per_atom": 0, "magnetic_order": "ferromagnetic", "kind_of_order_is_decided_in_this_method": false}, "notes_on_the_results": {"notes": ["In 10²¹ V/m², Vzz comes out as +56.0 (asymmetry 0.08) at Pt. That isn't given as a value, since it's what is left of large parts that cancel, on which our codes have disagreed.", "By Löwdin's projections, Cl1's p orbital along the axis of Vzz holds 1.76 electrons, and the two across it 1.80 each on average; Cl2's p orbital along the axis of Vzz holds 1.84 electrons, and the two across it 1.80 each on average; Cl4's p orbital along the axis of Vzz holds 1.84 electrons, and the two across it 1.78 each on average. These counts move charge from anions to cations, so they compare only between sites with like neighbours, and to about 0.03 electron. In our tests an imbalance of under 0.2 electron followed the gradient poorly.", "Where the asymmetry is near 1, Vzz's sign and axis say little.", "The remaining notes are on the crystal's structure and ground state.", "The magnetic order is undecided, since a rougher run with opposed spins, which are slight within the atomic spheres, ended near or below parallel spins and wasn't followed up.", "In r²SCAN+rVV10, a gap as narrow as this crystal's is often half the real one, or less."]}, "run_times": {"this_property": ["r²SCAN+rVV10 single point with electric field gradients (18 atoms, 80 k-points, spin-polarised): 63 s on 16 vCPUs (Intel Xeon).", "r²SCAN+rVV10 single point (18 atoms, 80 k-points, spin-polarised): 65 s on 16 vCPUs (Intel Xeon).", "Together these used 34 vCPU-minutes."]}}